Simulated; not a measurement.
{"formula": "ZnSn(SO4)3", "space_group": "R3c", "property": "refractive index and optical absorption", "method": {"name": "r²SCAN by independent particles, moved to HSE06's gap, without excitons, local fields, phonons or spin–orbit coupling", "program": "dft", "known_error": "In our tests on 54 crystals with direct gaps over 1.2 eV, it missed the refractive index measured below the gap by 3% on average, while Abbe numbers were about a quarter too high, and absorption near the edge was often only half the measured."}, "notes": ["The remaining notes are on the crystal's structure and ground state.", "The gap in r²SCAN is typically 20 to 30% too narrow, by our tests."], "values": {"refractive_index_at_long_wavelengths": 1.6, "electronic_permittivity": 2.58, "refractive_index_at_589_nm": 1.62, "birefringence_at_long_wavelengths": 0.004, "birefringence_at_589_nm": 0.006, "abbe_number": 60, "onset_of_direct_absorption_at_1_per_μm_eV": 5.0, "onset_above_band_gap_eV": 0.42, "onset_of_direct_absorption_at_10_per_μm_eV": 7.27, "direct_absorption_at_589_nm_per_μm": 0, "efficiency_of_an_ideal_solar_cell_0.5_μm_thick_by_direct_absorption_percent": 0.0}, "structure": {"cell": {"a": 8.651, "c": 21.581}, "sites": [["Zn", "6a", 0, 0, -0.0067], ["Sn", "6a", 0, 0, 0.21], ["S", "18b", -0.0027, 0.2907, 0.1023], ["O", "18b", 0.0138, 0.1872, 0.7705], ["O", "18b", -0.0103, 0.1891, 0.0482], ["O", "18b", 0.1477, 0.4526, 0.8277], ["O", "18b", 0.161, 0.4606, 0.1048]], "relaxed_in": "r²SCAN", "starting_structure": "a calculated one from the Materials Project"}, "ground_state": {"method": "r²SCAN", "program": "dft", "energy_above_hull_meV_per_atom": 0, "magnetic_order": "none"}, "notes_on_the_results": {"notes": ["Every transition is moved up by 1.16 eV, which makes the least direct gap 4.59 eV, as in HSE06. That is also its band gap.", "The transition across r²SCAN's least direct gap, at Γ, is forbidden or nearly so: its Kane energy 2|p|²/m is under 0.01 eV. The first transition at that point whose mean Kane energy is 1 eV or more lies 2.10 eV higher.", "Direct absorption that is under 1 per μm, but can still matter in a thick piece, begins at the least direct gap of 4.59 eV.", "Some polarisation reaches 1 per μm at 4.93 eV, and at 5.59 eV all of them do, a spread of 0.66 eV. By axis, it is first reached at 4.93 eV across c and 5.59 eV along c.", "The onsets share the error of HSE06's gap. In our tests on crystals other than halides to which it gave 4 to 6 eV, HSE06 missed 14 measured band gaps by 0.4 eV on average, nearly always too narrow, and 28 edges of absorption by as much, either way."]}, "run_times": {"this_property": ["HSE06 single point with band energies (34 atoms, 16 k-points, bands at 2 k-points): 73 s on 16 vCPUs (Intel Xeon).", "r²SCAN single point with independent-particle optics, 2 runs (34 atoms, 50 k-points): 54 s (1 k-point for the optics, 53 empty bands) and 14 min (101 empty bands, k·p interpolation between the k-points) on 4 vCPUs (AMD EPYC).", "Together these used 80 vCPU-minutes."]}}